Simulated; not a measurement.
{"material": "amorphous B₄₉C₂₄H₁₇N₁₀ at 2.634 g/cm³", "family": "covalent amorphous films", "design": {"base": "B", "second": "H", "second_percent": 17, "third": "C", "third_percent": 24, "fourth": "N", "fourth_percent": 10, "packing": 98}, "nominal_atomic_percent": {"B": 49.0, "C": 24.0, "H": 17.0, "N": 10.0}, "method": "One cell of this glass, which learned potentials quenched from the melt and DFT then relaxed. One cell's values scatter about the glass's. Springs hindered gas molecules from forming while it was hot, and where there is Si they also hinder any O from bonding to C or H. The density is an input. So fast a quench leaves far more dangling bonds than a real film has, and the composition may really crystallise or unmix. VASP then calculated the cells in r²SCAN+rVV10 at one k-point, without spin. A cell counts as relaxed if no force is over 0.15 eV/Å. A learned potential proposes how the ions follow a strain or a field, and directions in which it slides are pinned. That can leave one cell's modulus a fifth too high. The moduli are Voigt's averages, an upper bound. Neighbours are counted within 0.4 Å of the sum of their covalent radii but not across four-membered rings, and their means are over the atoms other than hydrogen. The mean bond length averages each kind of bond's median, and leaves out bonds to hydrogen. The formation energy is from the elements' crystals and molecules, whose runs had their own cutoff and k-meshes, with no correction. The electrons' responses are plain r²SCAN's. The spectrum is of independent electrons on a finer mesh, with the empty bands raised by HSE06's shift. The index is at 633 nm, from ε∞ in a finite field, with that spectrum's dispersion. A defect's absorption can pull a cell's index below √ε∞.", "check_against_measurements": {"summary": "Against measurements on deposited films, at their measured densities, this method's mean error, and its root-mean-square error in a change, were: Young's modulus 15% high and 31% (9 cases, and 4 with no value); index 31% high and 76% (10 cases, and 7 with no value); dielectric constant κ 4% low and 23% (13 cases, and 1 with no value). Over amorphous materials of all sorts, they were 1% high and 2% for 50 bond lengths, and 1% high and 13% for 53 coordination numbers. The index did no better than predicting no change. No formation energy or thermal conductivity was compared.", "properties": {"Young's modulus": {"bar": "missed, with an error in a change of 31%, against a bar of 22% and 143% for predicting no change", "least_change_taken_as_resolved": "37%"}, "dielectric constant κ": {"bar": "missed, with an error in a change of 23%, against a bar of 15% and 40% for predicting no change", "least_change_taken_as_resolved": "27%"}, "mean bond length": {"bar": "missed, with an error in a change of 2.7% among films, against a bar of 2% and 22% for predicting no change", "least_change_taken_as_resolved": "4%"}, "mean coordination number": {"bar": "missed, with an error in a change of 13% (15% among films), against a bar of 10% and 69% for predicting no change", "least_change_taken_as_resolved": "17%"}}, "failed": {"refractive index": "an error in a change of 76%, against a bar of 3.5% and 18% for predicting no change"}}, "atoms_in_the_cell": {"B": 56, "C": 27, "H": 19, "N": 11}, "density_g_per_cm3": 2.634, "youngs_modulus_gpa": 380.373, "mean_coordination": 4.468, "mean_bond_length_angstrom": 1.612, "formation_energy_ev_per_atom": 0.107, "pressure_gpa": 23.107, "static_dielectric_constant": 14.68, "refractive_index": 2.711, "bulk_modulus_gpa": 270.417, "shear_modulus_gpa": 150.278, "electronic_dielectric_constant": 10.795, "hse06_gap_between_levels_at_gamma_ev": 0.822, "failures": [], "structure_from_the_learned_potential": {"cubic_cell_side_angstrom": 8.859, "positions_angstrom": {"B": [[5.435, 6.872, 0.355], [3.953, 7.726, 8.545], [1.846, 2.29, 6.025], [4.971, 3.508, 4.355], [0.368, 1.943, 4.916], [0.712, 0.982, 6.246], [0.981, 6.226, 1.355], [4.019, 6.664, 2.421], [6.545, 7.446, 2.578], [2.072, 4.864, 1.985], [4.874, 1.255, 1.32], [1.475, 7.16, 3.853], [7.712, 5.164, 3.411], [3.72, 0.561, 8.804], [5.383, 7.58, 7.564], [7.513, 7.983, 5.213], [5.186, 1.62, 4.389], [0.46, 4.013, 7.306], [4.422, 0.021, 7.406], [8.131, 5.818, 0.781], [0.355, 4.638, 1.403], [3.182, 4.438, 6.667], [2.503, 3.524, 3.748], [5.994, 0.037, 4.913], [7.989, 1.03, 2.633], [1.77, 8.517, 6.296], [0.3, 8.168, 5.472], [7.075, 8.827, 0.358], [4.278, 8.492, 1.457], [4.443, 2.396, 6.58], [4.903, 8.212, 6.023], [4.949, 6.412, 6.348], [3.852, 2.144, 0.299], [8.839, 0.437, 1.004], [2.3, 3.201, 8.735], [0.844, 5.941, 5.756], [6.302, 4.119, 5.257], [8.484, 1.216, 7.479], [0.262, 7.55, 8.117], [7.057, 2.756, 5.938], [5.19, 7.14, 4.704], [1.261, 1.991, 7.704], [6.865, 2.202, 1.891], [3.287, 0.188, 6.131], [7.495, 5.843, 6.918], [5.491, 4.811, 7.546], [6.174, 1.831, 8.208], [1.74, 8.088, 1.566], [3.224, 5.601, 4.713], [8.343, 7.193, 2.077], [4.269, 4.758, 0.698], [3.008, 7.84, 3.664], [6.663, 4.942, 1.233], [2.213, 1.349, 0.146], [3.545, 1.402, 4.321], [2.441, 6.792, 6.916]], "C": [[1.484, 1.414, 2.731], [8.569, 2.833, 8.06], [4.746, 1.464, 7.775], [1.883, 3.556, 7.099], [6.321, 3.664, 2.144], [8.7, 5.041, 6.416], [5.6, 2.621, 5.495], [4.376, 3.795, 7.39], [6.305, 1.36, 0.755], [1.618, 5.723, 4.446], [2.678, 2.083, 3.195], [1.48, 7.221, 0.279], [7.677, 8.56, 1.856], [6.189, 4.308, 3.581], [3.821, 3.613, 8.728], [2.698, 6.832, 8.427], [7.28, 6.062, 2.177], [0.96, 7.262, 6.611], [1.409, 4.599, 3.47], [6.493, 7.598, 4.115], [3.441, 5.915, 6.218], [3.575, 5.278, 1.899], [7.749, 6.64, 8.262], [0.34, 1.408, 3.496], [7.338, 2.335, 7.348], [1.391, 0.858, 1.391], [6.175, 5.321, 6.294]], "H": [[6.983, 1.685, 3.107], [4.642, 0.79, 2.42], [7.964, 5.795, 4.358], [2.96, 5.8, 8.659], [3.384, 2.187, 2.371], [7.044, 0.351, 5.624], [8.705, 3.29, 3.027], [3.406, 0.079, 4.245], [5.302, 3.414, 1.832], [1.223, 2.973, 4.983], [6.011, 0.861, 3.821], [7.26, 7.32, 6.231], [8.124, 2.606, 5.097], [4.045, 4.598, 2.606], [8.404, 2.896, 0.271], [5.687, 5.252, 3.426], [0.888, 8.211, 4.38], [1.298, 2.868, 1.605], [8.361, 4.332, 5.66]], "N": [[5.539, 5.344, 0.17], [0.033, 4.291, 2.919], [5.253, 7.379, 1.776], [1.507, 3.716, 1.078], [0.85, 7.233, 2.54], [3.609, 4.099, 4.453], [3.205, 1.691, 5.782], [6.583, 7.554, 8.52], [8.43, 0.171, 8.491], [4.01, 6.726, 3.932], [3.095, 7.97, 2.172]]}}, "structure_relaxed_by_dft": {"cubic_cell_side_angstrom": 8.859, "positions_angstrom": {"B": [[5.451, 6.829, 0.334], [3.947, 7.746, 8.484], [1.812, 2.36, 6.018], [4.966, 3.698, 4.477], [0.328, 1.999, 4.898], [0.671, 1.045, 6.204], [1.004, 6.231, 1.386], [4.061, 6.63, 2.407], [6.568, 7.438, 2.524], [2.052, 4.905, 1.99], [4.883, 1.246, 1.179], [1.45, 7.159, 3.868], [7.722, 5.169, 3.451], [3.758, 0.602, 8.755], [5.396, 7.548, 7.576], [7.572, 7.963, 5.194], [5.182, 1.387, 4.56], [0.473, 3.989, 7.338], [4.467, 0.042, 7.331], [8.151, 5.796, 0.775], [0.367, 4.631, 1.435], [3.187, 4.493, 6.774], [2.474, 3.497, 3.769], [6.07, 8.811, 4.9], [7.917, 0.954, 2.726], [1.742, 8.609, 6.358], [0.34, 8.2, 5.429], [7.069, 8.838, 0.346], [4.301, 8.516, 1.515], [4.444, 2.431, 6.537], [4.953, 8.182, 6.011], [4.992, 6.407, 6.374], [3.737, 2.149, 0.391], [0.027, 0.309, 0.9], [2.301, 3.195, 8.742], [0.873, 5.928, 5.811], [6.5, 4.243, 5.206], [8.449, 1.252, 7.429], [0.223, 7.544, 8.08], [7.056, 2.833, 5.856], [5.245, 7.096, 4.687], [1.26, 1.885, 7.682], [6.817, 2.247, 1.947], [3.248, 0.257, 5.958], [7.505, 5.771, 7.007], [5.525, 4.753, 7.566], [6.205, 1.856, 8.158], [1.718, 8.109, 1.582], [3.205, 5.613, 4.728], [8.335, 7.18, 2.049], [4.268, 4.729, 0.702], [2.978, 7.716, 3.608], [6.648, 4.937, 1.254], [2.206, 1.348, 0.113], [3.537, 1.403, 4.352], [2.459, 6.801, 6.923]], "C": [[1.428, 1.392, 2.7], [8.566, 2.825, 8.041], [4.817, 1.451, 7.682], [1.899, 3.578, 7.127], [6.267, 3.674, 2.231], [8.736, 5.063, 6.502], [5.596, 2.596, 5.365], [4.398, 3.779, 7.375], [6.362, 1.432, 0.728], [1.607, 5.711, 4.473], [2.652, 2.024, 3.201], [1.442, 7.217, 0.261], [7.679, 8.577, 1.813], [6.183, 4.418, 3.601], [3.826, 3.586, 8.742], [2.706, 6.864, 8.451], [7.286, 6.046, 2.188], [0.996, 7.309, 6.63], [1.405, 4.578, 3.482], [6.536, 7.528, 4.079], [3.467, 5.934, 6.224], [3.559, 5.293, 1.879], [7.756, 6.622, 8.275], [0.268, 1.416, 3.481], [7.33, 2.369, 7.287], [1.35, 0.861, 1.362], [6.2, 5.325, 6.323]], "H": [[6.826, 1.598, 3.093], [4.687, 0.716, 2.307], [8.027, 5.795, 4.396], [2.995, 5.837, 8.69], [3.332, 2.15, 2.348], [7.121, 0.351, 5.538], [8.675, 3.279, 3.05], [3.18, 8.801, 4.63], [5.236, 3.432, 1.925], [1.223, 3.016, 4.958], [5.974, 0.639, 3.851], [7.257, 7.451, 6.232], [8.138, 2.705, 5.028], [3.974, 4.631, 2.64], [8.395, 2.834, 0.251], [5.646, 5.33, 3.41], [1.05, 8.298, 4.404], [1.311, 2.876, 1.616], [8.392, 4.29, 5.782]], "N": [[5.554, 5.311, 0.184], [0.016, 4.276, 2.942], [5.241, 7.369, 1.747], [1.497, 3.72, 1.079], [0.827, 7.257, 2.552], [3.621, 4.129, 4.371], [3.188, 1.794, 5.767], [6.582, 7.544, 8.528], [8.407, 0.151, 8.413], [4.047, 6.719, 3.92], [3.091, 8.032, 2.186]]}}, "run_times": ["melt and quenches on learned NEPs in LAMMPS, and an anneal on PET-MAD-S 1.6, 6 runs (111 to 116 atoms): 4,031 to 7,888 s each on 4 vCPUs (AMD EPYC, Intel Xeon).", "r²SCAN+rVV10 relaxation in VASP, 6 runs (111 to 116 atoms): 332 to 1,106 s each on 16 vCPUs (AMD EPYC, Intel Xeon).", "r²SCAN response to a field in VASP, 4 runs (111 to 116 atoms): 295 to 857 s each on 16 vCPUs (AMD EPYC, Intel Xeon).", "r²SCAN+rVV10 force constants in VASP, 4 runs (111 to 116 atoms): 283 to 882 s each on 16 vCPUs (AMD EPYC, Intel Xeon).", "r²SCAN+rVV10 elastic constants in VASP, 6 runs (111 to 116 atoms): 380 to 1,165 s each on 16 vCPUs (AMD EPYC, Intel Xeon).", "HSE06 levels in VASP, 4 runs (111 to 116 atoms): 51 to 93 s each on 16 vCPUs (AMD EPYC, Intel Xeon).", "r²SCAN optical spectrum in VASP, 4 runs (111 to 116 atoms): 205 to 366 s each on 16 vCPUs (AMD EPYC, Intel Xeon)."]}